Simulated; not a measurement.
{"formula": "MgZn3O4", "space_group": "Pmn2_1", "property": "refractive index and optical absorption", "method": {"name": "r²SCAN by independent particles, moved to HSE06's gap, without excitons, local fields, phonons or spin–orbit coupling", "program": "dft", "known_error": "In our tests on 54 crystals with direct gaps over 1.2 eV, it missed the refractive index measured below the gap by 3% on average, while Abbe numbers were about a quarter too high, and absorption near the edge was often only half the measured."}, "notes": ["The onsets share the error of HSE06's gap. In our tests on 31 oxides and halides of Zn, Cd, Ga, In, Ge, Sn or Sb, HSE06's gap was nearly always narrower than the measured one, by 0.55 eV on average.", "The remaining notes are on the crystal's structure and ground state.", "The gap of an oxide of Zn, Cd, In or tetravalent Sn in r²SCAN is often half the real one."], "structure": {"cell": {"a": 6.487, "b": 5.616, "c": 5.185}, "sites": [["Mg", "2a", 0, 0.166, 0], ["Zn", "2a", 0, 0.8308, 0.4998], ["Zn", "4b", 0.2499, 0.3342, 0.5001], ["O", "2a", 0, 0.1658, 0.6193], ["O", "2a", 0, 0.8339, 0.1174], ["O", "4b", 0.2486, 0.3325, 0.1177]], "relaxed_in": "r²SCAN", "starting_structure": "a calculated one from the Alexandria database"}, "values": {"refractive_index_at_long_wavelengths": 1.84, "electronic_permittivity": 3.4, "refractive_index_at_589_nm": 1.9, "refractive_index_at_589_nm_by_polarisation": {"along a": 1.89, "along b": 1.89, "along c": 1.9}, "birefringence_at_long_wavelengths": 0.01, "birefringence_at_589_nm": 0.011, "abbe_number": 19, "onset_of_direct_absorption_at_1_per_μm_eV": 3.23, "onset_above_band_gap_eV": 0.02, "onset_of_direct_absorption_at_10_per_μm_eV": 3.9, "direct_absorption_at_589_nm_per_μm": 0, "efficiency_of_an_ideal_solar_cell_0.5_μm_thick_by_direct_absorption_percent": 2.6}, "ground_state": {"method": "r²SCAN", "program": "dft", "energy_above_hull_meV_per_atom": 24, "magnetic_order": "none"}, "notes_on_the_results": {"notes": ["Every transition is moved up by 1.26 eV, which makes the least direct gap 3.21 eV, as in HSE06. That is also its band gap.", "The transition across r²SCAN's least direct gap, at Γ, is allowed: its Kane energy 2|p|²/m is 3.4 eV, as a mean over polarisations (5.1 along a, 5.0 along b and 0.00 along c). That is summed over the 2 transitions within about 0.03 eV of the lowest. Another strong transition lies only 0.06 eV higher, and isn't counted.", "The polarisations' onsets lie close together: their spread, from where one reaches 1 per μm to where all do, is 0.05 eV."]}, "run_times": {"this_property": ["HSE06 single point with band energies (16 atoms, 54 k-points, bands at 1 k-point): 57 s on 16 vCPUs (Intel Xeon).", "r²SCAN single point with independent-particle optics, 2 runs (16 atoms, 96 k-points): 12 s (1 k-point for the optics, 23 empty bands) and 2.9 min (44 empty bands) on 4 vCPUs (AMD EPYC).", "Together these used 27 vCPU-minutes."]}}